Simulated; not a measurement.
{"material": "amorphous Nb₆₁Si₃₉ oxide", "family": "optical oxide films and glasses", "design": {"base": "Nb", "second": "Si", "second_percent": 39, "third": null, "third_percent": 0, "fourth": null, "fourth_percent": 0}, "nominal_atomic_percent": {"Nb": 18.46, "O": 69.74, "Si": 11.8}, "method": "One cell of this glass, which learned potentials quenched from the melt and DFT then relaxed. One cell's values scatter about the glass's. Springs kept the hot anions from pairing. So fast a quench leaves more disorder than a real glass has, and the composition may really crystallise or unmix. VASP then calculated the cells in r²SCAN+rVV10 at one k-point, without spin. A learned potential proposes how the ions follow a strain or a field, and directions in which it slides are pinned. That can leave one cell's modulus a fifth too high. The moduli are Voigt's averages, an upper bound. Neighbours are counted within 1.32 times the cation's usual distance to its three nearest anions, and their means are over the cations. The mean bond length averages each kind of bond's median. The formation energy is from the elements' crystals and molecules, with no correction. The electrons' responses are plain r²SCAN's. The spectrum is of independent electrons on a finer mesh, with the empty bands raised by HSE06's shift. Tauc's line is fitted where α is 30,000 to 200,000 per cm, and no gap is given where it ends well below the cells' lowest transitions. The index is at 633 nm, from ε∞ in a finite field, with that spectrum's dispersion.", "check_against_measurements": {"summary": "Against measurements on dense films and bulk glasses of oxides and oxynitrides, this method's mean error, and its root-mean-square error in a change, were: density 1% low and 5% (45 cases); Young's modulus 18% low and 21% (29 cases); index 1% high and 3% (34 cases); dielectric constant κ 3% low and 37% (76 cases); Tauc gap 13% low and 23% (31 cases, and 1 with no value). Over amorphous materials of all sorts, they were 1% high and 2% for 50 bond lengths, and 1% high and 13% for 53 coordination numbers. No formation energy or thermal conductivity was compared.", "properties": {"density": {"bar": "met", "least_change_taken_as_resolved": "12%"}, "Young's modulus": {"bar": "missed, with an error in a change of 21% (23% among films), against a bar of 11% and 64% for predicting no change", "least_change_taken_as_resolved": "26%"}, "refractive index": {"bar": "missed, with an error in a change of 4.1% among films, against a bar of 3.5% and 19% for predicting no change", "least_change_taken_as_resolved": "7%"}, "dielectric constant κ": {"bar": "missed, with an error in a change of 37% (45% among films), against a bar of 15% and 90% for predicting no change", "least_change_taken_as_resolved": "57%"}, "Tauc gap": {"bar": "missed, with an error in a change of 23%, against a bar of 9% and 39% for predicting no change", "least_change_taken_as_resolved": "26%"}, "mean bond length": {"bar": "missed, with an error in a change of 2.7% among films, against a bar of 2% and 22% for predicting no change", "least_change_taken_as_resolved": "4%"}, "mean coordination number": {"bar": "missed, with an error in a change of 13% (15% among films), against a bar of 10% and 69% for predicting no change", "least_change_taken_as_resolved": "17%"}}}, "atoms_in_the_cell": {"Nb": 18, "O": 67, "Si": 11}, "density_g_per_cm3": 3.537, "youngs_modulus_gpa": 48.387, "mean_coordination": 4.828, "mean_bond_length_angstrom": 1.839, "formation_energy_ev_per_atom": -2.847, "static_dielectric_constant": 12.806, "refractive_index": 1.876, "tauc_gap_ev": 4.335, "bulk_modulus_gpa": 37.713, "shear_modulus_gpa": 18.811, "electronic_dielectric_constant": 3.381, "hse06_gap_between_levels_at_gamma_ev": 4.66, "failures": [], "structure_from_the_learned_potential": {"cubic_cell_side_angstrom": 11.368, "positions_angstrom": {"Nb": [[10.808, 11.306, 0.198], [8.721, 1.136, 4.508], [9.135, 3.257, 10.739], [9.357, 5.855, 1.834], [7.757, 4.974, 7.54], [4.537, 7.425, 1.12], [4.705, 2.657, 7.375], [3.866, 11.235, 6.676], [4.271, 6.186, 8.928], [4.784, 7.796, 5.698], [7.466, 6.668, 10.164], [0.812, 10.53, 4.878], [11.228, 6.844, 5.873], [9.351, 9.75, 6.116], [2.271, 4.658, 7.163], [3.479, 9.766, 3.128], [9.196, 4.066, 4.81], [2.781, 3.151, 0.317]], "O": [[10.575, 3.427, 9.474], [8.042, 8.466, 9.952], [9.662, 1.502, 11.195], [7.379, 6.69, 8.083], [10.175, 2.348, 4.646], [6.159, 7.189, 0.107], [3.507, 8.093, 4.48], [10.288, 10.961, 4.713], [4.651, 3.416, 0.047], [2.391, 1.877, 10.635], [7.72, 2.597, 4.933], [7.239, 2.885, 10.956], [0.452, 0.85, 1.463], [5.387, 2.272, 9.092], [1.308, 0.781, 3.941], [3.988, 10.803, 4.544], [2.024, 10.699, 6.291], [0.283, 0.121, 9.806], [0.948, 7.212, 11.031], [6.358, 7.678, 4.669], [6.868, 10.433, 0.927], [2.374, 2.486, 2.076], [10.449, 1.443, 7.814], [8.312, 4.782, 9.468], [11.264, 8.756, 5.514], [4.718, 9.817, 10.92], [2.066, 6.035, 8.854], [5.456, 0.962, 11.302], [1.618, 6.144, 6.167], [5.785, 5.537, 9.637], [4.288, 6.385, 6.962], [8.82, 4.376, 3.069], [7.78, 9.492, 3.182], [8.842, 8.177, 5.131], [9.443, 3.766, 7.093], [5.347, 1.134, 6.417], [9.34, 10.801, 9.488], [0.745, 3.576, 7.363], [3.456, 3.743, 6.11], [3.483, 6.444, 10.845], [2.721, 8.427, 1.246], [4.959, 8.918, 2.341], [9.799, 4.162, 0.747], [8.105, 6.945, 2.822], [4.429, 6.1, 2.181], [2.905, 11.251, 2.034], [8.126, 0.637, 2.779], [6.775, 10.73, 9.619], [8.18, 9.466, 7.586], [10.734, 10.335, 7.371], [6.228, 3.971, 7.235], [8.137, 11.201, 5.769], [1.541, 9.511, 3.561], [10.624, 5.365, 4.855], [9.429, 10.416, 1.189], [8.779, 6.448, 0.078], [3.668, 4.244, 8.517], [1.636, 4.612, 11.154], [10.387, 6.698, 7.369], [2.342, 9.193, 10.083], [3.92, 10.635, 8.492], [8.024, 5.314, 5.689], [4.48, 8.084, 9.003], [0.449, 9.685, 0.45], [4.884, 9.387, 6.525], [3.15, 1.491, 7.415], [10.887, 6.519, 2.199]], "Si": [[8.045, 10.562, 2.003], [8.051, 9.852, 9.149], [5.974, 10.84, 11.034], [1.897, 6.046, 10.489], [7.749, 8.045, 3.911], [10.657, 3.055, 7.917], [5.719, 2.43, 10.676], [1.786, 1.011, 2.404], [3.842, 9.465, 9.585], [10.608, 0.02, 8.587], [1.606, 8.656, 0.072]]}}, "structure_relaxed_by_dft": {"cubic_cell_side_angstrom": 11.275, "positions_angstrom": {"Nb": [[10.76, 11.261, 0.278], [8.558, 1.036, 4.402], [9.156, 3.311, 10.586], [9.298, 5.84, 1.817], [7.895, 5.116, 7.382], [4.565, 7.42, 1.17], [4.88, 2.717, 7.268], [3.783, 11.216, 6.684], [4.264, 6.123, 8.979], [4.721, 7.746, 5.75], [7.449, 6.727, 10.064], [0.756, 10.411, 4.922], [11.017, 6.687, 5.782], [9.203, 9.566, 5.983], [2.397, 4.688, 7.056], [3.445, 9.707, 3.183], [9.132, 3.923, 4.676], [2.784, 3.074, 0.421]], "O": [[10.537, 3.355, 9.271], [8.109, 8.5, 9.797], [9.66, 1.55, 11.114], [7.218, 6.721, 7.968], [10.059, 2.195, 4.521], [6.147, 7.304, 0.079], [3.46, 8.059, 4.512], [10.125, 10.79, 4.611], [4.631, 3.39, 0.065], [2.347, 1.724, 10.747], [7.599, 2.539, 4.817], [7.258, 3.001, 10.856], [0.413, 0.924, 1.594], [5.451, 2.275, 9.012], [1.285, 0.787, 4.056], [3.946, 10.772, 4.587], [1.957, 10.6, 6.349], [0.113, 11.215, 9.71], [0.91, 7.091, 11.096], [6.278, 7.63, 4.695], [6.809, 10.2, 0.811], [2.395, 2.513, 2.216], [10.587, 1.397, 7.575], [8.385, 4.901, 9.333], [11.133, 8.601, 5.501], [4.526, 9.813, 10.912], [2.071, 5.938, 8.873], [5.558, 0.992, 11.239], [1.512, 6.166, 6.198], [5.803, 5.507, 9.674], [4.128, 6.335, 6.985], [8.855, 4.236, 2.908], [7.752, 9.287, 3.08], [8.817, 7.951, 4.983], [9.445, 3.678, 6.898], [5.407, 1.122, 6.431], [8.947, 11.025, 9.073], [0.866, 3.584, 7.199], [3.598, 3.805, 5.996], [3.464, 6.362, 10.864], [2.718, 8.336, 1.339], [4.956, 8.909, 2.396], [9.9, 4.287, 0.602], [7.841, 6.705, 2.755], [4.556, 6.084, 2.23], [2.855, 11.188, 2.099], [7.952, 0.551, 2.675], [6.492, 10.523, 9.426], [7.968, 9.279, 7.39], [10.547, 10.168, 7.26], [6.369, 4.004, 7.194], [7.966, 11.028, 5.655], [1.494, 9.434, 3.591], [10.612, 5.19, 4.732], [9.344, 10.314, 1.097], [8.727, 6.52, 0.099], [3.729, 4.206, 8.45], [1.617, 4.5, 11.138], [9.96, 6.427, 7.177], [2.252, 9.002, 10.038], [3.749, 10.585, 8.484], [7.988, 5.259, 5.488], [4.456, 8.032, 8.993], [0.511, 9.658, 0.588], [4.832, 9.34, 6.549], [3.184, 1.6, 7.308], [10.691, 6.67, 2.378]], "Si": [[7.949, 10.379, 1.911], [7.856, 9.829, 8.912], [5.864, 10.732, 10.915], [1.872, 5.95, 10.499], [7.633, 7.853, 3.838], [10.695, 3.013, 7.707], [5.753, 2.466, 10.597], [1.759, 1.046, 2.523], [3.728, 9.388, 9.546], [10.425, 0.025, 8.422], [1.578, 8.551, 0.184]]}}, "run_times": ["melt and quench on the learned potential PET-MAD-S 1.6 (with VASP's single points, to correct its pressure), 6 runs (96 to 99 atoms): 7,385 to 14,129 s each on 4 vCPUs (AMD EPYC).", "r²SCAN+rVV10 relaxation in VASP, 6 runs (96 to 99 atoms): 502 to 1,706 s each on 16 vCPUs (AMD EPYC, Intel Xeon).", "r²SCAN response to a field in VASP, 4 runs (96 to 99 atoms): 2,248 to 3,239 s each on 16 vCPUs (AMD EPYC, Intel Xeon).", "r²SCAN response to a field in VASP (again, by damped steps, as the Born charges had missed their sum rule), 3 runs (96 to 99 atoms): 2,039 to 6,392 s each on 16 vCPUs (AMD EPYC, Intel Xeon).", "r²SCAN+rVV10 force constants in VASP, 4 runs (96 to 99 atoms): 432 to 1,193 s each on 16 vCPUs (AMD EPYC, Intel Xeon).", "r²SCAN+rVV10 elastic constants in VASP, with no result: 1,373 s on 16 vCPUs (AMD EPYC).", "HSE06 levels in VASP, 4 runs (96 to 99 atoms): 256 to 433 s each on 16 vCPUs (AMD EPYC, Intel Xeon).", "r²SCAN optical spectrum in VASP, 4 runs (96 to 99 atoms): 895 to 1,356 s each on 16 vCPUs (AMD EPYC, Intel Xeon).", "r²SCAN+rVV10 elastic constants in VASP, 5 runs (96 to 99 atoms): 968 to 2,365 s each on 16 vCPUs (AMD EPYC)."]}